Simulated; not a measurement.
{"formula": "C10H10Cl2HgN6O2", "space_group": "P-1", "property": "refractive index and optical absorption", "method": {"name": "r²SCAN+rVV10 by independent particles, moved to HSE06's gap, without excitons, local fields, phonons or spin–orbit coupling", "program": "dft", "known_error": "In our tests on 54 crystals with direct gaps over 1.2 eV, it missed the refractive index measured below the gap by 3% on average, while Abbe numbers were about a quarter too high, and absorption near the edge was often only half the measured."}, "notes": ["Local fields would lower the index and the absorption most for light polarised perpendicular to its chains. If p, d or f levels of Hg form a band edge, spin–orbit coupling mixes them, which can brighten a weak or forbidden transition, though not one that parity forbids, and can shrink the spread between polarisations.", "The onsets share the error of HSE06's gap. In our tests on 150 semiconductors to which it gave 1 to 4 eV, HSE06 missed the measured gap by 0.3 eV on average, and was up to about 1 eV too narrow in ionic ones.", "Coordinates of k are in the reciprocal axes of the conventional cell.", "The remaining notes are on the crystal's structure and ground state.", "The gap in r²SCAN+rVV10 is typically 20 to 30% too narrow, by our tests."], "structure": {"cell": {"a": 3.727, "b": 6.346, "c": 14.454, "alpha": 101.48, "beta": 91.63, "gamma": 97.8}, "sites": [["Hg", "1a", 0, 0, 0], ["C", "2i", 0.0951, 0.5761, 0.8101], ["C", "2i", 0.0966, 0.4751, 0.7151], ["C", "2i", 0.125, 0.138, 0.2341], ["C", "2i", 0.1304, 0.2421, 0.3284], ["C", "2i", 0.282, 0.1357, 0.4014], ["O", "2i", 0.4168, 0.9667, 0.3744], ["N", "2i", 0.0135, 0.2297, 0.1655], ["N", "2i", 0.0152, 0.4344, 0.3543], ["N", "2i", 0.2727, 0.2319, 0.4914], ["H", "2i", 0.1842, 0.5022, 0.8667], ["H", "2i", 0.153, 0.3664, 0.5113], ["H", "2i", 0.1905, 0.3185, 0.6953], ["H", "2i", 0.2156, -0.0191, 0.2138], ["H", "2i", 0.3833, 0.1634, 0.5421], ["Cl", "2i", 0.3984, 0.7581, 0.0572]], "relaxed_in": "r²SCAN+rVV10", "starting_structure": "a measured one from the Crystallography Open Database"}, "values": {"refractive_index_at_long_wavelengths": 1.83, "electronic_permittivity": 3.36, "refractive_index_at_589_nm": 1.88, "refractive_index_at_589_nm_by_polarisation": {"at 32° from a": 1.63, "at 35° from c": 1.94, "at 34° from b": 2.04}, "birefringence_at_long_wavelengths": 0.372, "birefringence_at_589_nm": 0.411, "abbe_number": 23, "onset_of_direct_absorption_at_1_per_μm_eV": 3.77, "onset_above_band_gap_eV": 0.26, "onset_of_direct_absorption_at_10_per_μm_eV": 4.59, "direct_absorption_at_589_nm_per_μm": 0, "efficiency_of_an_ideal_solar_cell_0.5_μm_thick_by_direct_absorption_percent": 0.5}, "ground_state": {"method": "r²SCAN+rVV10", "program": "dft", "energy_above_hull_meV_per_atom": 217, "magnetic_order": "none"}, "notes_on_the_results": {"notes": ["Every transition is moved up by 0.99 eV, which makes the least direct gap 3.52 eV, as in HSE06. That is also its band gap, to within 0.02 eV.", "The transition across r²SCAN+rVV10's least direct gap, at the zone-boundary point k = (0, 0.5, 0), is forbidden or nearly so: its Kane energy 2|p|²/m is under 0.01 eV. The first transition at that point whose mean Kane energy is 1 eV or more lies 1.92 eV higher.", "Some polarisation reaches 1 per μm at 3.75 eV, and at 4.46 eV all of them do, a spread of 0.71 eV. The first polarisation lies at 46° from a and the last at 41° from a, 61° apart.", "Up to 11 eV, the mean ε₂, smoothed by 0.1 eV, has peaks of 4.8 at 5.4 eV, 3.0 at 6.2 eV, 3.2 at 7.9 eV and 2.1 at 10.1 eV.", "The remaining notes are on the crystal's structure and ground state.", "Its volume ends 7% smaller than in the measured structure from which it began. The calculation leaves out thermal and zero-point expansion."]}, "run_times": {"this_property": ["HSE06 single point with band energies (31 atoms, 32 k-points, bands at 7 k-points): 24 s on 16 vCPUs (AMD EPYC).", "r²SCAN+rVV10 single point with independent-particle optics (31 atoms, 56 k-points, 28-point k-mesh for the optics, 142 bands, k·p interpolation between the k-points): 28 s on 16 vCPUs (Intel Xeon).", "r²SCAN+rVV10 single point with independent-particle optics (31 atoms, 56 k-points, 1 k-point for the optics, 45 empty bands): 18 s on 16 vCPUs (Intel Xeon).", "Together these used 19 vCPU-minutes."]}}